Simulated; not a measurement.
{"formula": "CaIr2O6", "space_group": "Pnma", "property": "surface energy and work function", "of": {"face": "(1 1 0)", "termination": "O, with O at 0.52 Å, O at 0.75 Å and O at 0.87 Å beneath it as cut"}, "method": {"name": "r²SCAN on a slab", "program": "our DFT code", "known_error": "In our r²SCAN tests on four faces of Fe and Ni, work functions were 0.25 to 1.0 eV too low, and Fe's mean surface energy matched measurement; other magnets' are untested."}, "notes": ["The slab was started in the crystal's magnetic order, and no other was tried at the face.", "The surface stress is rough: in our test on one face of a metal, it went from 0.8 to 1.9 N/m with the mesh and the thickness.", "The moments are sizes, for each element's outermost atoms, however deep those lie. Each is within a sphere whose radius is about 0.4 of its atom's shortest bond, so a change in that bond at the face changes the value by that alone.", "The cut isn't flat, but goes round some atoms.", "The cut breaks 11.5 Ir–O (1.93 to 2.01 Å) and 8.6 Ca–O (2.36 to 2.47 Å) bonds per nm², for the two new faces together.", "The slab is bare and stoichiometric. A learned potential (PET-OMat) chose its cut and starting positions, from which r²SCAN relaxed it. A reconstruction may have been missed, and no other thickness was tried.", "The values leave out spin–orbit coupling.", "The remaining notes are on the crystal's structure and ground state.", "Without a U, r²SCAN can turn an insulating oxide or halide with moments into a metal.", "The magnetic orders were compared without spin–orbit coupling, which is strong on Ir, and can change which is lowest.", "r²SCAN can give a metal moments that are too large, or that the real one lacks, and can choose the wrong order."], "caution": "Some of these results are doubtful; see the notes after them.", "values": {"surface_energy_J_per_m2": 1.39, "work_function_eV": 5.81, "tensile_surface_stress_averaged_over_directions_N_per_m": -0.1, "outer_atoms_move_out_from_slab_middle_A": {"O": 0.66}, "moment_within_spheres_of_topmost_atoms_μB": {"Ir": {"least": 0.02, "greatest": 0.54}}, "their_moment_within_spheres_in_the_crystal_μB": {"Ir": 0.58}}, "structure": {"cell": {"a": 10.926, "b": 7.276, "c": 5.285}, "sites": [["Ca", "4c", 0.0454, 0.25, 0.0398], ["Ir", "8d", 0.1386, 0.5013, 0.5593], ["O", "4c", 0.1461, 0.25, 0.4345], ["O", "4c", 0.3738, 0.25, 0.1861], ["O", "8d", 0.0237, 0.5428, 0.2731], ["O", "8d", 0.2143, 0.0653, 0.8777]], "relaxed_in": "r²SCAN", "starting_structure": "a guess, made by putting other elements into another crystal's structure, and relaxing or resizing it with learned potentials", "slab": {"atoms": 72, "thickness_A": 12.1, "surface_cell": {"a": 5.28, "b": 13.13, "gamma": 90.0}}}, "ground_state": {"method": "r²SCAN", "program": "our DFT code", "energy_above_hull_meV_per_atom": 4, "magnetic_order": "antiferromagnetic"}, "notes_on_the_results": {"notes": ["Those differ slightly, which adds to the error of any difference between the runs, and can by itself fail a check.", "Relaxing moves O atoms by up to 1.7 Å, so the values are of a face that has rearranged, and may no longer end as it was cut.", "Another cut of this face, which the learned potential puts about as low or lower, wasn't calculated to the end or failed a check.", "The remaining notes are on the crystal's structure and ground state.", "An estimate puts this formula's other structure higher. It rests on a stored DFT result in VASP's r²SCAN, shifted by a fit to the scale of our DFT code's r²SCAN. Only the shift depends on a structure that a learned potential relaxed.", "Spin–orbit coupling takes the ground state's density of states at the Fermi level from 0.28 to 0.50 per eV per atom.", "By the formula's charges, its Ir has four 5d electrons, and in an octahedron spin–orbit coupling usually leaves such an ion with no moment (J = 0). So the real crystal may well have no moments on Ir, and no order of them. In our tests K₂OsBr₆ and Ba₂YIrO₆ kept their moments even with the coupling, though both are really non-magnetic (Warzanowski et al., doi:10.1103/PhysRevB.108.125120, 2023; and Hammerath et al., arXiv:1707.06027, 2017).", "Spin–orbit coupling takes the ground state's largest spin moment from 0.58 to 0.34 μB."]}, "run_times": {"this_property": ["The learned potential PET-OMat, first guess at the structure, which DFT may not use (36 atoms): 13 s on 4 vCPUs (AMD EPYC).", "The learned potential PET-OMat, screening and relaxations of candidate slabs, 5 runs: from 2.1 min (at most 96 atoms, 1 face) to 8.8 min (at most 157 atoms, 9 faces) on 16 vCPUs (AMD EPYC), summing to 22 min.", "Our DFT code, r²SCAN relaxation in a fixed cell, 3 runs (spin-polarised, cell with vacuum): from 2.2 min (36 atoms, 35 k-points, 9 steps) to 8.1 min (72 atoms, 21 k-points, 8 steps) on 16 vCPUs (AMD EPYC), summing to 17 min.", "Our DFT code, r²SCAN single point, 8 runs (spin-polarised): from 2.1 min (36 atoms, 88 k-points, cell with vacuum) to 7.5 min (72 atoms, 55 k-points, cell with vacuum) on 16 vCPUs (AMD EPYC), summing to 37 min.", "Our DFT code, r²SCAN relaxation in a fixed cell (72 atoms, 28 k-points, spin-polarised, cell with vacuum, 7 steps): 52 min on 16 vCPUs (AMD EPYC).", "Our DFT code, r²SCAN relaxation in a fixed cell (72 atoms, 21 k-points, spin-polarised, cell with vacuum, 11 steps): 2.8 h on 32 vCPUs (AMD EPYC).", "Our DFT code, r²SCAN single point with band energies (72 atoms, 55 k-points, bands at 18 k-points, spin-polarised, cell with vacuum): 5.1 min on 16 vCPUs (AMD EPYC).", "Our DFT code, r²SCAN relaxation in a fixed cell, with its SCF unconverged (72 atoms, 21 k-points, spin-polarised, cell with vacuum): 36 min on 16 vCPUs (AMD EPYC).", "Together these used 135 vCPU-hours.", "These runs were for 5 cuts of its faces together."]}}